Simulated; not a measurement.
{"formula": "SrMgSi", "space_group": "P6_3/mmc", "property": "spin–orbit splittings at the band edges", "method": {"name": "r²SCAN with spin–orbit coupling", "program": "dft", "known_error": "In our tests on 11 semiconductors with no atom heavier than tellurium, r²SCAN's split-off energies were typically 5% under the measured ones (in Carrier and Wei, arXiv:cond-mat/0403409), while its gaps are usually too narrow, and its spin splittings have had only one test against measurement (Sakano et al., arXiv:1205.3005)."}, "notes": ["The bands, and so the gap, were made self-consistent with spin–orbit coupling, with no atom moved.", "The crystal has an inversion, which with time reversal keeps every level twofold, so no band's spins are split."], "caution": "The crystal's structure or ground state is in some doubt; see the notes after the results.", "structure": {"cell": {"a": 4.623, "c": 8.689}, "sites": [["Sr", "2a", 0, 0, 0], ["Mg", "2c", "1/3", "2/3", 0.25], ["Si", "2d", "1/3", "2/3", 0.75]], "relaxed_in": "r²SCAN", "starting_structure": "a calculated one from the Open Quantum Materials Database"}, "values": {"r²SCAN_gap_without_the_coupling_eV": 0.13, "r²SCAN_gap_with_the_coupling_eV": 0.13, "valence_top_at": "Γ", "conduction_bottom_at": "M", "valence_spin_splitting_meV": 0, "valence_spin_splitting_coefficient_α_eV_Å": 0, "conduction_spin_splitting_meV": 0, "conduction_spin_splitting_coefficient_α_eV_Å": 0}, "ground_state": {"method": "r²SCAN", "program": "dft", "energy_above_hull_meV_per_atom": 74, "magnetic_order": "none"}, "notes_on_the_results": {"notes": ["Without the coupling, the valence edge at Γ has three levels within 86 meV. With it, the second pair of levels there lies 76 meV lower than the first, and the third 107 meV lower. The closest fit to one threefold level has a split-off energy of 41 meV. That doesn't count as a value, since unrelated levels can fit so small an energy by chance.", "Without the coupling, the conduction edge isn't a threefold level that lies clear of the other bands, so it gets no split-off energy.", "The remaining notes are on the crystal's structure and ground state.", "The crystal lies 74 meV per atom above another structure of this formula, one built by analogy with a form of BaMgSi, in space group P4/nmm.", "Another structure of this formula, one from the Materials Project in space group Pnma, lies 62 meV per atom below the crystal.", "In r²SCAN, a gap as narrow as this crystal's is often half the real one, or less."]}, "run_times": {"this_property": ["r²SCAN+SOC single point with band energies (6 atoms, 108 k-points, with a search for the band edges over many further k-points): 4 s on 16 vCPUs (AMD EPYC)."]}}